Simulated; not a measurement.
{"formula": "Mg2ZnTe3", "space_group": "Cc", "property": "phonon spectrum", "method": {"name": "harmonic phonons by finite displacements in r²SCAN+rVV10", "program": "The DFT code for the forces and phonopy 4.13 for the dynamical matrices, with our own scripts for the force constants, their interpolation and the sums", "known_error": "In our tests of r²SCAN on insulators without moments, the highest optical frequency at Γ, without any longitudinal shift, was typically 1.3% from the measured one (91 crystals) and the entropy at 298 K 1.2% (62), with nine in ten within about 6 and 4%, but one soft polar mode was 30% too low. Those tests had phonopy's usual interpolation, and not this one, which hasn't been tested against measurement. It's least sure for the softest sound waves, which it can make too stiff or too soft, and so for the displacements, above all in layers, chains or molecules."}, "notes": ["The force constants are from frozen waves at 6 distinct wavevectors, on a superlattice that is at least 15 Å across.", "The LO–TO splitting is from Born charges and ε∞ found by perturbation theory with r²SCAN.", "The optical frequencies at Γ are without the shift of the longitudinal modes.", "The sums over the modes are given whether or not the crystal survives to each temperature, and leave out anharmonicity and thermal expansion.", "An instability between the calculated wavevectors could be missed, as could a weak one to a uniform strain.", "The Debye temperature is that of a Debye spectrum with the same mean frequency, and can lie far from the usual one, which rests on the sound waves.", "Wavevectors q are in the reciprocal axes of the conventional cell. After ≡ comes the shortest equivalent one.", "The values leave out spin–orbit coupling.", "The remaining notes are on the crystal's structure and ground state.", "The gap in r²SCAN+rVV10 is typically 20 to 30% too narrow, by our tests.", "With spin–orbit coupling a gap in r²SCAN+rVV10 is usually too narrow, so it needn't be nearer the real one than the gap without."], "values": {"has_imaginary_modes": false, "highest_frequency_cm-1": 286, "optical_frequencies_at_gamma_cm-1": [40, 40, 53, 53, 59, 62, 75, 76, 80, 80, 114, 115, 122, 124, 127, 166, 166, 167, 168, 171, 172, 241, 242, 243, 243, 246, 248, 249, 249, 255, 259, 262, 270], "highest_longitudinal_frequency_at_gamma_cm-1": 286, "frequencies_at_zone_boundary_cm-1": {"q = (0, 0, 1/2)": [32, 32, 33, 33, 55, 55, 57, 57, 77, 77, 79, 79, 87, 87, 114, 114, 125, 125, 166, 166, 170, 170, 173, 173, 241, 241, 242, 242, 246, 246, 250, 250, 262, 262, 277, 277], "q = (1, 0, 0) ≡ (0, 1, 0)": [33, 36, 40, 40, 49, 54, 55, 55, 62, 64, 74, 74, 83, 87, 116, 119, 126, 131, 164, 167, 170, 170, 173, 176, 239, 241, 243, 244, 246, 247, 251, 255, 264, 268, 276, 280], "q = (1/2, 1/2, 0)": [36, 42, 45, 49, 51, 55, 58, 62, 69, 70, 73, 76, 84, 93, 112, 114, 118, 123, 166, 168, 169, 170, 172, 177, 238, 240, 242, 244, 245, 247, 254, 256, 259, 264, 268, 284], "q = (1/2, 1/2, 1/2)": [39, 40, 43, 47, 48, 52, 54, 55, 59, 60, 66, 69, 92, 97, 108, 112, 126, 131, 166, 166, 170, 172, 175, 176, 238, 241, 242, 243, 244, 246, 255, 258, 264, 271, 275, 282], "q = (1, 0, 1/2) ≡ (0, 1, 1/2)": [46, 46, 50, 50, 53, 53, 56, 56, 65, 65, 71, 71, 99, 99, 106, 106, 118, 118, 168, 168, 170, 170, 174, 174, 238, 238, 242, 242, 245, 245, 257, 257, 262, 262, 279, 279]}, "dispersion_cm-1": {"(ζ, 0, 0)": {"ζ = 0": [0, 0, 0, 40, 40, 53, 53, 59, 62, 75, 76, 80, 80, 114, 115, 122, 124, 127, 166, 167, 168, 168, 172, 176, 242, 242, 243, 243, 247, 248, 249, 253, 259, 260, 270, 285], "ζ = 1/2*": [31, 34, 49, 49, 53, 55, 56, 60, 61, 71, 78, 79, 87, 102, 105, 114, 118, 124, 166, 167, 169, 170, 173, 177, 238, 239, 242, 244, 246, 247, 255, 255, 261, 261, 271, 281], "ζ = 1": [33, 36, 40, 40, 49, 54, 55, 55, 62, 64, 74, 74, 83, 87, 116, 119, 126, 131, 164, 167, 170, 170, 173, 176, 239, 241, 243, 244, 246, 247, 251, 255, 264, 268, 276, 280]}, "(0, ζ, 0)": {"ζ = 0": [0, 0, 0, 40, 40, 53, 53, 59, 62, 75, 76, 80, 80, 114, 115, 122, 124, 127, 166, 166, 167, 171, 171, 176, 241, 242, 243, 244, 246, 249, 249, 255, 255, 262, 270, 286], "ζ = 1/2*": [19, 30, 44, 45, 48, 49, 55, 56, 60, 69, 70, 71, 74, 107, 118, 120, 124, 129, 165, 167, 168, 171, 173, 177, 240, 242, 242, 244, 246, 247, 251, 255, 261, 267, 269, 283], "ζ = 1": [33, 36, 40, 40, 49, 54, 55, 55, 62, 64, 74, 74, 83, 87, 116, 119, 126, 131, 164, 167, 170, 170, 173, 176, 239, 241, 243, 244, 246, 247, 251, 255, 264, 268, 276, 280]}, "(0, 0, ζ)": {"ζ = 0": [0, 0, 0, 40, 40, 53, 53, 59, 62, 75, 76, 80, 80, 114, 115, 122, 124, 127, 166, 166, 168, 169, 172, 176, 242, 242, 243, 243, 247, 248, 249, 252, 259, 261, 270, 283], "ζ = 1/4*": [18, 19, 39, 39, 46, 55, 55, 58, 59, 76, 76, 80, 80, 113, 114, 115, 124, 125, 166, 167, 168, 170, 172, 175, 241, 241, 243, 243, 247, 247, 249, 253, 261, 261, 272, 281], "ζ = 1/2": [32, 32, 33, 33, 55, 55, 57, 57, 77, 77, 79, 79, 87, 87, 114, 114, 125, 125, 166, 166, 170, 170, 173, 173, 241, 241, 242, 242, 246, 246, 250, 250, 262, 262, 277, 277]}}, "density_of_states": {"bin_width_cm-1": 20, "percent_of_modes": [0, 4, 18, 12, 2, 8, 5, 0, 17, 0, 0, 3, 19, 9, 2]}, "mean_frequency_cm-1": 149, "mean_frequency_by_element_cm-1": {"Mg": 230, "Zn": 134, "Te": 101}, "debye_temperature_of_the_mean_frequency_K": 287, "widest_gap_cm-1": 59, "branch_groups": [{"branches": 18, "range_cm-1": [0, 131], "kinetic_energy_percent": {"Te": 80, "Zn": 12}}, {"branches": 6, "range_cm-1": [164, 178], "kinetic_energy_percent": {"Zn": 63, "Te": 36}}, {"branches": 12, "range_cm-1": [237, 286], "kinetic_energy_percent": {"Mg": 87, "Te": 12}}], "zero_point_energy_meV_per_atom": 27.8, "vibrational_free_energy_meV_per_atom": {"50 K": 27, "100 K": 21, "200 K": -4, "298 K": -39, "600 K": -190, "1000 K": -449}, "vibrational_entropy_J_per_K_mol_atoms": {"50 K": 6.8, "100 K": 16.0, "200 K": 29.7, "298 K": 38.9, "600 K": 55.8, "1000 K": 68.4}, "isochoric_heat_capacity_J_per_K_mol_atoms": {"50 K": 9.8, "100 K": 16.9, "200 K": 22.2, "298 K": 23.6, "600 K": 24.6, "1000 K": 24.8}, "isochoric_specific_heat_at_298_K_J_per_g_K": 0.285, "mean_on_site_force_constant_N_per_m": {"Mg": 82, "Zn": 81, "Te": 103}, "rms_displacement_along_one_axis_at_298_K_Å": {"Mg": 0.136, "Zn": 0.134, "Te": 0.121}, "rms_displacement_along_one_axis_at_0_K_Å": {"Mg": 0.063, "Zn": 0.051, "Te": 0.043}, "rms_displacement_by_axis_at_298_K_Å": {"Mg": {"a": 0.136, "b": 0.135, "c": 0.138}, "Zn": {"a": 0.134, "b": 0.134, "c": 0.133}, "Te": {"a": 0.121, "b": 0.12, "c": 0.122}}}, "structure": {"cell": {"a": 7.737, "b": 13.444, "c": 7.714, "beta": 109.17}, "sites": [["Mg", "4a", 0, 0.0841, 0], ["Mg", "4a", 0.0006, 0.253, 0.5006], ["Zn", "4a", 0.0012, 0.4199, 0.0014], ["Te", "4a", 0.3633, 0.4159, 0.1189], ["Te", "4a", 0.3799, 0.2421, 0.6199], ["Te", "4a", 0.3824, 0.077, 0.1364]], "relaxed_in": "r²SCAN+rVV10", "starting_structure": "a calculated one from the Alexandria database"}, "ground_state": {"method": "r²SCAN+rVV10", "program": "dft", "energy_above_hull_meV_per_atom": 14, "magnetic_order": "none"}, "notes_on_the_results": {"notes": ["For the interpolation, each force constant, apart from the dipoles' part, which is summed by Ewald's method, is shared among its pair's periodic images, with weights that fall as the seventh power of their distance, and the shares are then adjusted to meet Born and Huang's conditions of rotational invariance and zero stress. That leaves the modes at the superlattice's own wavevectors as they were calculated.", "The zone's boundary is listed only where a wave doubles the cell. The softest mode there has 76% of its kinetic energy on Te and 14% on Zn, and moves the atoms mostly along a.", "The dispersion's lines are in the reciprocal axes of the conventional cell, and run from Γ up to the wave that doubles the primitive cell. A point with * is interpolated, which is least sure for the lowest branches, and can make a real mode imaginary, or an imaginary one real. At ζ = 0 the longitudinal modes have their shift for that direction."]}, "run_times": {"this_property": ["r²SCAN+rVV10 single point (12 atoms, 48 k-points): 25 s on 4 vCPUs (AMD EPYC).", "r²SCAN+rVV10 single point, 162 runs: from 9 s (12 atoms, 48 k-points) to 38 s (24 atoms, 24 k-points) on 16 vCPUs (AMD EPYC), summing to 58 min.", "r²SCAN DFPT permittivity and Born charges with their ground state (12 atoms, 36 k-points, further k-points of its own for the field's response): 7.0 min on 4 vCPUs (Intel Xeon Platinum 8259CL).", "phonopy, phonon spectrum and thermal properties from given force constants (12 atoms): 10 s on 4 vCPUs (Intel Xeon).", "phonopy, phonon spectrum and thermal properties from given force constants (12 atoms): 23 s on 1 vCPU (Intel Xeon).", "phonopy, phonon density of states from given force constants (12 atoms): 9 s on 1 vCPU (Intel Xeon).", "phonopy, phonon dispersion from given force constants (12 atoms): 1 s on 1 vCPU (Intel Xeon).", "Together these used 16 vCPU-hours."]}}